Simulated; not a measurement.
{"formula": "Yb4Cu2Sn5", "space_group": "Pmmn", "property": "orbital make-up of the electronic states", "method": {"name": "r²SCAN, with Löwdin's projections of the states", "program": "our DFT code", "known_error": "In our tests on 61 crystals, our DFT code and VASP agreed within 0.05 eV on a centre and 1 point on a share nine times in ten, but another choice of orbitals often changes a share by 10 to 60% of itself, and typically moves a centre by 0.1 eV, or by 0.3 for an early metal's d and 0.7 for a metal's p."}, "notes": ["Our DFT code projects the states on free atoms' orbitals, made orthogonal by Löwdin's method, and our own script averages over energy, so counts and shares are approximate.", "A shell's centre is the mean energy of the middle 80% of its filled states, over all its element's atoms, and its marks are the means around their 10% and 90% points. Its count includes its share of the bonds, so a formally empty shell has one too.", "Energies are from the Fermi level, and states are counted down to −12 eV, or −17 for Yb 5d, Sn 5s and Sn 5p. A shell may have gaps between its marks, so its centre is a mean and needn't be a level. Weight in a distant band can pull a mark far out, and the centre too.", "Densities of states are of both spins, and are converged to about 5%, except beside narrow peaks and in dips. Those at the Fermi level are averaged over about 0.1 eV, so beside a steep edge they take in its tail.", "The rest of the states lies in shells that aren't named, such as most elements' outer s, or in no orbital, as between the atoms. Most metals' empty p shells aren't projected on, so their neighbours' counts and shares take in part of that weight.", "The d shell of Yb is wide enough to take in part of the neighbours' states, so its weight in the filled states and at the Fermi level can be too high.", "These states are calculated without spin–orbit coupling, which would split Sn 5p and Yb 4f.", "The remaining notes are on the crystal's structure and ground state.", "r²SCAN binds trivalent Yb too weakly, by about 0.6 eV for each Yb atom beyond its usual error, and divalent YbCl₂ by 0.4, in our tests against measurement. It also puts Yb's filled 4f levels too high, which narrows the gap of a compound of divalent Yb or closes it."], "caution": "The crystal's structure or ground state is in some doubt; see the notes after the results.", "structure": {"origin_choice": 2, "cell": {"a": 4.447, "b": 13.902, "c": 8.666}, "sites": [["Yb", "2a", 0.25, 0.25, 0.134], ["Yb", "2a", 0.25, 0.25, 0.7], ["Yb", "4e", 0.25, 0.5061, 0.7921], ["Cu", "4e", 0.25, 0.6055, 0.3834], ["Sn", "2b", 0.25, 0.75, 0.5971], ["Sn", "4e", 0.25, 0.0875, 0.4405], ["Sn", "4e", 0.25, 0.6444, 0.0846]], "relaxed_in": "r²SCAN", "starting_structure": "a measured one from the Crystallography Open Database"}, "values": {"filled_shells": {"Yb 5d": {"electrons_per_atom": 1.8, "centre_eV": -3.22, "lower_mark_eV": -8.2, "upper_mark_eV": -0.5}, "Yb 4f": {"electrons_per_atom": 13.7, "centre_eV": -0.29, "lower_mark_eV": -0.6, "upper_mark_eV": -0.2}, "Cu 3d": {"electrons_per_atom": 9.7, "centre_eV": -3.33, "lower_mark_eV": -3.9, "upper_mark_eV": -2.4}, "Sn 5s": {"electrons_per_atom": 1.3, "centre_eV": -7.37, "lower_mark_eV": -9.5, "upper_mark_eV": -3.0}, "Sn 5p": {"electrons_per_atom": 2.9, "centre_eV": -2.47, "lower_mark_eV": -5.7, "upper_mark_eV": -0.7}}, "states_at_the_fermi_level_per_eV_per_atom": 1.01, "mean_states_per_eV_per_atom_in_ranges_from_the_fermi_level": {"−1.5 to 0 eV": 3.83, "−0.3 to 0 eV": 12.3, "0 to 0.3 eV": 0.47, "0 to 1.5 eV": 0.41}, "shares_at_the_fermi_level_percent": {"Yb 4f": 73, "Sn 5p": 13, "Yb 5d": 10, "Cu 3d": 2, "Sn 5s": 1, "the rest": 2}, "states_at_the_fermi_level_per_eV_per_atom_of_its_element": {"Yb 5d": 0.27, "Yb 4f": 2.02, "Cu 3d": 0.087, "Sn 5s": 0.03, "Sn 5p": 0.28}}, "ground_state": {"method": "r²SCAN", "program": "our DFT code", "energy_above_hull_meV_per_atom": 0, "magnetic_order": "antiferromagnetic", "kind_of_order_is_decided_in_this_method": false}, "notes_on_the_results": {"notes": ["Within 1.5 eV of the Fermi level the density of states, per eV and atom and averaged over about 0.1 eV, is highest (18.83) at −0.25 eV. It stays above half of that from −0.33 to −0.12 eV. Within 1.5 eV of the Fermi level it is lowest (0.31) at +0.65 eV.", "The remaining notes are on the crystal's structure and ground state.", "The magnetic order is undecided, since the lowest states are too close to rank with confidence. DFT often gives a metal weak moments that the real one lacks, so this one's may not be real.", "Spin–orbit coupling takes the ground state's density of states at the Fermi level from 1.01 to 3.28 per eV per atom. So large a change may come from a sharp peak, and is then unreliable.", "Spin–orbit coupling takes the ground state's largest spin moment from 0.28 to 0.12 μB."]}, "run_times": {"this_property": ["Our DFT code, r²SCAN single point with density of states (44 atoms, 48 k-points, 320-point k-mesh for the density of states, spin-polarised): 28 min on 16 vCPUs (AMD EPYC)."]}}